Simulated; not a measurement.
{"formula": "BaCuIn4", "space_group": "Cmcm", "property": "Bader charges", "method": {"name": "r²SCAN, with Bader's analysis of the density", "program": "our DFT code", "known_error": "In our tests on over 100 crystals, our DFT code's and VASP's mean charges of an element differed by 0.01 e in the median, and by about 0.3 e at most, in perchlorates, where our DFT code's match a calculation with all the electrons."}, "notes": ["Sites are numbered by element in the order of the structure's list, and are given only where an element's atoms differ by 0.05 e or more.", "A Bader charge is not an oxidation state: in a salt it's usually smaller, and in an alloy it also counts how the atoms share the space.", "Our own script averages the atoms' charges, and gives any maximum of the density on a bond between two like atoms of a non-metal or metalloid to those atoms.", "Electrons between the atoms, as in an electride, count as an atom's unless the density has a maximum there."], "values": {"mean_charges_e": {"Ba": 1.14, "Cu": -0.48, "In": -0.17}, "charges_of_unlike_sites_e": {"In1": -0.3, "In2": -0.14, "In3": -0.11}, "mean_basin_volumes_Å3": {"Ba": 26.9, "Cu": 18.0, "In": 27.3}}, "structure": {"cell": {"a": 4.642, "b": 17.645, "c": 7.534}, "sites": [["Ba", "4c", 0, 0.382, 0.25], ["Cu", "4c", 0, 0.7264, 0.25], ["In", "4a", 0, 0, 0], ["In", "4c", 0, 0.5765, 0.25], ["In", "8f", 0, 0.1893, 0.0536]], "relaxed_in": "r²SCAN", "starting_structure": "a calculated one from the Alexandria database"}, "ground_state": {"method": "r²SCAN", "program": "our DFT code", "energy_above_hull_meV_per_atom": 79, "magnetic_order": "none"}, "run_times": {"this_property": ["Our DFT code, r²SCAN single point with Bader charges (12 atoms, 360 k-points): 23 s on 16 vCPUs (AMD EPYC)."]}}